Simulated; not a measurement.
{"formula": "Ag2IrF6", "space_group": "C2/m", "property": "dielectric response", "method": {"name": "PBEsol+U (U = 2.5 eV on Ir) perturbation theory, at 0 K, in its magnetic order", "program": "dft", "known_error": "In our tests of PBEsol on magnetic insulators, nearly all with a U, the electronic permittivity was typically 17% above the measured one (17 crystals, whose mean errors ran from 5 to 40%), and the static one typically 15% off, mostly too high, and at worst by about 43% (19, many measured at room temperature), but no tested crystal had a moment on a 4d or 5d metal."}, "notes": ["The indices and the reflectance, at normal incidence, hold well below the gap and above the vibrations, and the polarisability is by Clausius and Mossotti's relation. A single permittivity is a mean over directions, and the single index and the reflectance follow from the mean electronic permittivity. The principal indices are listed lowest first, and the birefringence is their spread.", "Tensors have x along a and y in the plane of a and b, and a Born tensor is that of the atom at its site's listed position, with a row for each direction of the field. An element's sites are numbered in the structure's order.", "The listed frequencies are harmonic, at Γ and transverse, with each degenerate set given once, and a negative one is imaginary. Stability away from Γ wasn't calculated.", "The remaining notes are on the crystal's structure and ground state.", "The ground state's two gaps alone don't show whether spin–orbit coupling has inverted the bands.", "The magnetic orders were compared without spin–orbit coupling, which is strong on Ir, and can change which is lowest.", "r²SCAN can choose the wrong magnetic order, or give one to a crystal that really has none."], "caution": "Some of these results are doubtful; see the notes after them.", "structure": {"cell": {"a": 5.83, "b": 9.37, "c": 4.873, "beta": 94.4}, "sites": [["Ag", "4g", 0, 0.3484, 0], ["Ir", "2c", 0, 0, 0.5], ["F", "4i", 0.2748, 0, 0.3023], ["F", "8j", 0.1413, 0.1484, 0.742]], "relaxed_in": "r²SCAN", "starting_structure": "a calculated one, made by putting other elements into a structure from the Materials Project or the Crystallography Open Database and relaxing it with the learned potential PET-OMat"}, "values": {"static_permittivity": null, "electronic_permittivity": 4.69, "ionic_permittivity": null, "refractive_index": 2.16, "principal_refractive_indices": [2.06, 2.176, 2.253], "birefringence": 0.193, "reflectance_below_the_gap": 0.135, "electronic_polarisability_Å3_per_formula_unit": 17.3, "static_permittivity_tensor": null, "electronic_permittivity_tensor": [[5.05, 0, 0.09], [0, 4.24, 0], [0.09, 0, 4.76]], "born_charges_e": [{"site": "Ag", "mean": 1.37, "tensor": [[1.5, 0, -0.01], [0, 1.31, 0], [0.1, 0, 1.29]]}, {"site": "Ir", "mean": 3.91, "tensor": [[4.38, 0, -0.18], [0, 3.48, 0], [-0.15, 0, 3.87]]}, {"site": "F1", "mean": -1.12, "tensor": [[-1.85, 0, 0.74], [0, -0.57, 0], [1.01, 0, -0.94]]}, {"site": "F2", "mean": -1.1, "tensor": [[-0.92, -0.38, -0.32], [-0.29, -1.24, -0.72], [-0.52, -0.82, -1.14]]}], "infrared_active_frequencies_cm-1": [86, 99, 134, 201, 218, 228, 244, 280, 281, 496, 509, 533], "permittivity_that_each_adds": null, "other_optical_frequencies_cm-1": [-392, 13, 63, 78, 111, 131, 163, 193, 212, 224, 529, 562], "highest_polar_longitudinal_frequency_cm-1": 584}, "ground_state": {"method": "r²SCAN", "program": "dft", "energy_above_hull_meV_per_atom": 0, "magnetic_order": "ferromagnetic", "kind_of_order_is_decided_in_this_method": false}, "notes_on_the_results": {"notes": ["In r²SCAN the gap is under 0.3 eV, so the crystal was relaxed again in PBEsol+U, with a U of 2.5 eV on Ir. These results are for that crystal, and the structure that is given is the one from which it began. The new cell is 0.9% smaller, and its gap on the k-mesh is 0.41 eV.", "The least direct gap is only 0.61 eV in PBEsol+U, whose gaps are usually too narrow, so the electronic permittivity and the figures that grow with it may be too large. In our tests r²SCAN's ε∞ was 7% above measurement in GaAs, but 29% in Cu₂O, whose band edge has d states.", "The static permittivity is too unsure to count as a result. A vibration at Γ is imaginary, at 392i cm⁻¹, so in PBEsol+U the crystal would distort, unless zero-point motion or heat holds it. The ions' response holds only at a minimum. Moving the atoms along the vibration at 392i cm⁻¹ would lower the space group to P-1. As calculated, the static permittivity would be 7.72 along b, and from 7.04 to 8.26 in the plane of a and c, with a mean of 7.67.", "The lowest optical vibration's kinetic energy is 99% F, and the highest one's 100% F.", "By site, the lowest vibration's kinetic energy is 99% F2.", "Spin–orbit coupling may invert the bands, and these values, which leave it out, could then be far off.", "With so narrow a gap the electronic permittivity can be far off.", "The structure's symmetry forbids piezoelectricity.", "A separate calculation in HSE06, on the structure that is given, gave a mean electronic permittivity of 3.06. HSE06 was usually the nearer to measurement in our tests on magnets, so this record's electronic permittivity and indices may be too high by more than its known error says. But with so narrow a gap HSE06's can be far off too.", "The remaining notes are on the crystal's structure and ground state.", "The crystal's relaxation began in space group P-31m with 9 atoms in the primitive cell, and didn't keep that symmetry.", "The magnetic order is undecided, since the lowest states are too close to rank with confidence.", "The gap depends on the order: in r²SCAN and on the same k-points, another state, with opposed spins and no net moment, has a gap that is 0.10 eV wider.", "Without a U, the gap in r²SCAN of a compound with moments on an open d shell can be several times too narrow.", "Spin–orbit coupling takes the ground state's largest spin moment from 0.49 to 0.33 μB."]}, "run_times": {"this_property": ["PBEsol+U single point, 9 runs (spin-polarised): from 9 s (18 atoms, 24 k-points, light settings) to 27 s (18 atoms, 40 k-points) on 4 vCPUs (AMD EPYC), summing to 2.3 min.", "PBEsol+U single point, 2 runs (18 atoms, spin-polarised): 12 s (150 k-points) and 19 s (160 k-points) on 16 vCPUs (AMD EPYC).", "PBEsol+U search for the lowest filling of the orbitals, 2 runs (18 atoms, 12 k-points, spin-polarised, light settings): 7 s to 2.1 min each on 4 vCPUs (AMD EPYC).", "PBEsol+U relaxation (18 atoms, 84 k-points, spin-polarised, 6 steps): 17 s on 16 vCPUs (AMD EPYC).", "PBEsol+U single point with band energies (9 atoms, 300 k-points, bands at 283 k-points, spin-polarised): 19 s on 16 vCPUs (AMD EPYC).", "PBEsol+U single point with band energies, 2 runs (9 atoms, 300 k-points, spin-polarised): 16 s (bands at 11 k-points) and 20 s (bands at 45 k-points) on 4 vCPUs (AMD EPYC).", "PBEsol+U DFPT Γ-point phonons, permittivity and Born charges with their ground state (9 atoms, 300 k-points, further k-points of its own for the field's response, spin-polarised): 3.0 min on 16 vCPUs (AMD EPYC).", "Together these used 87 vCPU-minutes."]}}